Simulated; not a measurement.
{"formula": "Zr6Bi2P", "space_group": "P-62m", "property": "electron–phonon coupling and superconductivity", "method": {"name": "Harmonic phonons and their coupling to the electrons by linear response in r²SCAN, without spin–orbit coupling, and then the isotropic Eliashberg equations, with an assumed μ* of 0.13, the conventional value (arXiv:cond-mat/9604124), which we take at the phonons' root mean square energy", "program": "dft", "known_error": "In our tests on 39 superconductors it gave 0.3 to 5.5 times the measured transition temperature, and typically 1.3 times, on 20 its λ was typically 1.5 times the value inferred from experiment, and a few metals that hardly superconduct, or don't, got transitions of up to 12 K."}, "notes": ["The mesh of phonons stands for a supercell 12 Å wide. The electrons' smearing of 0.4 eV, with which the phonons were calculated, can hide a weak charge-density wave. For the sums over the Fermi surface, the phonons and their coupling were interpolated onto a much denser mesh.", "Spin–orbit coupling is left out, which may matter with Bi.", "Our own script gets the gap at 0 K, which is Δ and not 2Δ, from the isotropic transition by Mitrović's fit, the coherence length from that gap, and the penetration depth from λ and the plasma energy, as means over directions for a crystal without defects."], "caution": "Some of these results are doubtful; see the notes after them.", "structure": {"cell": {"a": 7.711, "c": 3.864}, "sites": [["Zr", "3f", 0.2376, 0, 0], ["Zr", "3g", 0.625, 0, 0.5], ["Bi", "2c", "1/3", "2/3", 0], ["P", "1b", 0, 0, 0.5]], "relaxed_in": "r²SCAN", "starting_structure": "a calculated one from the Open Quantum Materials Database"}, "values": {"electron_phonon_coupling_lambda": 0.62, "lambda_by_the_element_that_moves": {"Zr": 0.41, "Bi": 0.17, "P": 0.05}, "three_lowest_branches_share_of_lambda_percent": 21, "most_strongly_coupled_share_of_the_zone_that_gives_half_of_lambda_percent": 39, "superconducting_temperature_K": 2.8, "superconducting_temperature_at_other_mu_star_K": {"0.10": 4.0, "0.16": 1.8}, "superconducting_temperature_anisotropic_K": 3.0, "superconducting_temperature_by_mcmillans_formula_K": 3.1, "superconducting_temperature_by_allen_and_dynes_formula_K": 3.2, "superconducting_gap_meV": 0.43, "gap_spread_percent": 28, "london_penetration_depth_nm": 110, "coherence_length_nm": 77, "sommerfeld_coefficient_with_phonon_enhancement_mJ_per_K2_per_mol_of_formula_units": 24, "states_of_both_spins_at_fermi_level_per_eV_per_atom": 0.69, "plasma_energy_eV": 2.3, "root_mean_square_fermi_speed_1e6_m_per_s": 0.25, "coupling_weighted_logarithmic_mean_phonon_energy_meV": 15, "coupling_weighted_root_mean_square_phonon_energy_meV": 18, "lambda_times_mean_square_phonon_energy_meV2": 200, "phonon_energy_below_which_half_of_lambda_lies_meV": 16, "highest_phonon_energy_meV": 51}, "ground_state": {"method": "r²SCAN", "program": "dft", "energy_above_hull_meV_per_atom": 0, "magnetic_order": "none"}, "notes_on_the_results": {"notes": ["The anisotropic transition temperature is from equations that let the gap vary over the Fermi surface, and follow the density of states away from the Fermi level. At a quarter of that temperature, the middle 90% of the states at the Fermi level have gaps of 0.38 to 0.50 meV, a spread of 28% of their mean.", "With an eighth of the points on the mesh for the Fermi surface, λ comes out within 1%, and the transition within 0.1 K. The full mesh's density of states is within 3% of the converged one. The phonons' own mesh wasn't refined. At q = (0, 0, 0.5) and q = (0.5, 0, 0.5) in the reciprocal axes of the cell that is given, where a distortion would double the primitive cell, the phonons are merely interpolated, so an instability there could be missed."]}, "run_times": {"this_property": ["r²SCAN single point, 2 runs (9 atoms): 9 s (54 k-points) and 27 s (637 k-points) on 4 vCPUs (Intel Xeon).", "r²SCAN relaxation (9 atoms, 250 k-points, 2 steps): 15 s on 4 vCPUs (Intel Xeon).", "r²SCAN DFPT electron–phonon coupling with its ground state, Boltzmann resistivity and Eliashberg equations (9 atoms, 324 k-points, 12-point q-mesh, 6,144-point fine k- and q-mesh): 9.5 min on 60 vCPUs (Intel Xeon).", "Together these used 9.6 vCPU-hours."]}}